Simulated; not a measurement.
{"formula": "Co2Ge3Te3", "space_group": "R-3", "property": "point defect", "of": {"defect": "O on Te's site", "site": ["Te", "18f", 0.0545, 0.601, 0.6014]}, "method": {"name": "r²SCAN supercell at one k-point, searched from several starting structures in PBEsol, corrected for its size, and set against HSE06's band edges", "program": "VASP 6.6.1, with our DFT code for the band edges and the permittivity, and pydefect 0.10.1 for the correction", "known_error": "This sort of defect wasn't checked systematically, but donors' levels deeper than 0.1 eV were 0.4 eV from measured ones on average, and anion vacancies' 0.6 eV; formation energies were 0.5 eV off for Schottky and Frenkel pairs, nearly all in halides, and a like calculation of neutral oxygen vacancies was 0.8 eV off."}, "notes": ["This method has missed carriers that trap themselves on low-spin Co in its oxides, so it may miss one on Co here, and a level near a band edge may in truth be deeper.", "O₂ is taken as no richer than at 1000 K and 1 bar, and all else is at 0 K.", "An electron that might trap itself beside it wasn't sought. Only the nearest neighbours are listed, so longer bonds may be left out. HSE06 may make the gap of a non-magnetic compound of Co far too wide, as it does pyrite's by over 1 eV, so levels may lie nearer one edge or both than is given. The edges' error also passes into the formation energies of charged states, and of those with a shallow or localised carrier."], "caution": "Some of these results are doubtful; see the notes after them.", "values": {"host_band_gap_eV": 1.1, "stable_charges": [0, -1], "further_charges_may_be_stable": true, "transition_levels": [{"charges": "0/-1", "above_valence_band_eV": 0.89, "below_conduction_band_eV": 0.2}], "formation_energy_with_fermi_level_at_valence_band_top_eV": {"0": 2.49, "-1": 3.38}, "formation_energy_with_fermi_level_in_mid_gap_eV": 2.49, "growth_for_these_energies": {"favours_the_defect": "most", "chemical_potentials_from_elements_at_0_K_eV": {"O": -2.66, "Te": -0.21}, "in_equilibrium_with": ["solid CoTe₂ from the Materials Project", "solid CoGe (structure by analogy)", "solid GeO₂ from the Materials Project"]}, "unpaired_electrons": {"0": 0, "-1": 1}}, "structure": {"cell": {"a": 12.328, "c": 15.104}, "sites": [["Co", "6c", 0, 0, 0.2444], ["Co", "18f", 0.0013, 0.499, 0.2472], ["Ge", "18f", 0.0052, 0.8407, 0.1609], ["Ge", "18f", 0.0509, 0.782, 0.4488], ["Te", "18f", 0.018, 0.1791, 0.3344], ["Te", "18f", 0.0545, 0.601, 0.6014]], "relaxed_in": "r²SCAN", "starting_structure": "a calculated one from the Materials Project"}, "ground_state": {"method": "r²SCAN", "program": "our DFT code", "energy_above_hull_meV_per_atom": 0, "magnetic_order": "none"}, "notes_on_the_results": {"notes": ["Charges from +2 to −2 were calculated, in a supercell of 64 atoms whose images lie 12.3 Å apart. There, at one mean-value k-point, away from Γ, VASP relaxed 19 defect structures with PBEsol, and then, with r²SCAN, the best at each charge that the defect held. A relaxation stops, often at its first step in the second functional, once it is predicted to gain under 4 meV more in the first or 8 meV in the second, and that gain is counted. One that runs out of steps may have up to 50 meV left. The size correction (after Kumagai and Oba) uses a static permittivity of 30. Of two sites it is on the one that is lowest at a charge of 0, by 0.11 eV in PBEsol. Its other charges were started only there, and on another site its levels may differ.", "Aligned by the mean electrostatic potential, HSE06's valence-band top lies 0.13 eV below r²SCAN's, and its conduction-band bottom 0.28 eV above r²SCAN's, whose gap is 0.68 eV with the supercell's settings. These values leave out spin–orbit coupling, which narrows the ground state's gap by 0.02 eV. Unless it is said below, a deep level stays put while those edges move, so its depth changes by that edge's shift.", "At a charge of −1 the electron has a wide orbital made of the band's own states, so that electron's energy is counted from the conduction-band bottom, and moves with it from r²SCAN to HSE06.", "At a charge of 0, it has 1 Ge at 1.83 Å and 1 Co at 2.18 Å, where Te had 2 Co at 2.53 Å and 2 Ge at 2.75 to 2.93 Å (of which 1 Co is now 2.76 Å away and 1 Ge is now 3.97 Å away), and lies 0.8 Å off the site. At a charge of −1, with one unpaired electron and 56% of the atoms' spin on one Co, it has 1 Ge at 1.82 Å and 1 Co at 2.13 Å, where Te had 2 Co at 2.53 Å and 2 Ge at 2.75 to 2.93 Å (of which 1 Co is now 2.98 Å away and 1 Ge is now 3.96 Å away), and lies 0.8 Å off the site.", "The following capture's numbers are only for information, and aren't settled, since a carrier has a wide orbital, which so small a cell confines. At a charge of −1 the defect can capture a hole from the valence-band top, which frees 0.89 eV. The atoms then move, by 1.4 amu^½ Å in mass-weighted distance, and give 0.07 eV to phonons, so the emission peaks at 0.83 eV. They relax too little within the cell for the phonons' energy to be told from noise, but by a classical estimate the band is 0.14 eV wide at half its height at 300 K. As it came, that energy is 21 meV, for a Huang–Rhys factor of 3.3, which is only for information. The two states' parabolas cross 2.5 eV up, which is the classical barrier to capture without light. Any error in HSE06's gap passes into these energies.", "These further numbers aren't settled. A state at a charge of −2 isn't counted, since a carrier is too loosely held for this method to be trusted on its energy. If it is counted, then by r²SCAN's own states, at +2, +1, 0, −1 and −2, (−1/−2) lies 0.12 eV below the conduction-band bottom. A carrier in a wide orbital is counted from its band edge there, and moves with it from r²SCAN to HSE06. The energy of so spread an electron depends on the cell. At its one k-point, the perfect crystal's lowest empty level lies 0.03 eV above the conduction-band bottom.", "With the Fermi level at the valence-band top, the formation energy is 3.67 eV at a charge of +2 and 3.87 eV at +1. By these runs those charges are never stable, and in a larger cell the defect may not keep them.", "The remaining notes are on the crystal's structure and ground state.", "Without spin–orbit coupling, a narrow gap in r²SCAN of a compound of Sb, Te, Hg or Tl can be too wide as well as too narrow."]}, "run_times": {"this_property": ["Our DFT code, HSE06 single point with band energies (32 atoms, 3×3×3 k-mesh, bands at 4 k-points): 8.6 min on 32 vCPUs (AMD EPYC).", "Our DFT code, HSE06 single point (32 atoms, 3×3×3 k-mesh): 4.8 min on 32 vCPUs (AMD EPYC).", "Our DFT code, r²SCAN single point with band energies (32 atoms, 32 k-points, bands at 4 k-points): 13 s on 16 vCPUs (AMD EPYC).", "Our DFT code, r²SCAN DFPT Γ-point phonons, permittivity and Born charges with their ground state (32 atoms, 54 k-points, further k-points of its own for the field's response): 16 min on 16 vCPUs (AMD EPYC).", "pydefect, finite-size charge corrections, 21 runs: 2 to 3 s each on 4 vCPUs (AMD EPYC), summing to 52 s.", "Its runs, timed or not, include those on the perfect crystal, and any on an element, but not those behind its hull of competing phases."]}}